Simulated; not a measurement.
{"formula": "Ca2Ir2In3Ge", "space_group": "Cm", "property": "plasma frequency and Fermi velocity", "method": {"name": "r²SCAN", "program": "The DFT code and BoltzTraP2 26.3.1", "known_error": "In our tests on 28 metals, its plasma frequencies missed the measured ones by 13% in the median and were mostly too high, most of all in the magnets Fe and FeSn, at 1.7 and 2.6 times the measured."}, "notes": ["BoltzTraP2 interpolated the bands from 6641 irreducible k-points. The sums over the Fermi surface are at 300 K, without spin–orbit coupling. The plasma frequency is Drude's, unscreened. All electrons are taken to have one mean free path λ, which isn't calculated. Correlations that make electrons heavier are left out."], "structure": {"cell": {"a": 10.553, "b": 4.299, "c": 7.552, "beta": 91.45}, "sites": [["Ca", "2a", 0, 0, 0], ["Ca", "2a", 0.1383, 0, 0.5268], ["Ir", "2a", 0.2742, 0, 0.9759], ["Ir", "2a", 0.8482, 0, 0.5161], ["In", "2a", 0.4145, 0, 0.2973], ["In", "2a", 0.435, 0, 0.6989], ["In", "2a", 0.7107, 0, 0.2008], ["Ge", "2a", 0.7283, 0, 0.8071]], "relaxed_in": "r²SCAN", "starting_structure": "a calculated one from the Open Quantum Materials Database"}, "values": {"plasma_frequency_eV": 4.19, "rms_fermi_velocity_1e5_m_per_s": 5.62, "resistivity_times_mean_free_path_1e-16_ohm_m2": 16.3, "lowest_plasma_frequency_eV": 2.92, "highest_plasma_frequency_eV": 4.87, "resistivity_times_mean_free_path_along_best_axis_1e-16_ohm_m2": 12.0, "resistivity_times_mean_free_path_along_worst_axis_1e-16_ohm_m2": 30.7}, "ground_state": {"method": "r²SCAN", "program": "dft", "energy_above_hull_meV_per_atom": 49, "magnetic_order": "none"}, "notes_on_the_results": {"notes": ["The plasma frequency is 4.87 eV along b, 4.51 at 2° from the normal to the ab plane and 2.92 at 2° from a, with a root mean square of 4.19. On their own k-mesh, these sums have 0.45 states per eV and atom at the Fermi level.", "The resistivity times λ is 12.0 × 10⁻¹⁶ Ω m² along b, 14.8 at 3° from the normal to the ab plane and 30.7 at 3° from a, with a harmonic mean of 16.3."]}, "run_times": {"this_property": ["r²SCAN single point with band energies, 13 runs (8 atoms, 288 k-points): from 17 s (bands at 357 k-points) to 51 s (bands at 1,660 k-points) on 16 vCPUs (AMD EPYC), summing to 7.5 min.", "BoltzTraP2, band interpolation and Boltzmann transport, 4 runs (8 atoms, 5 bands): from 4 s (124 irreducible k-points) to 25 s (2,341 irreducible k-points) on 4 vCPUs (Intel Xeon), summing to 39 s.", "BoltzTraP2, band interpolation and Boltzmann transport (8 atoms, 5 bands, 6,641 irreducible k-points): 3.0 min on 32 vCPUs (AMD EPYC).", "Together these used 3.6 vCPU-hours."]}}